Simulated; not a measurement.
{"film": "amorphous In–Ga–Zn oxide (In:Ga:Zn = 1:1:4)", "defect": "an added O₂ molecule", "series": "O₂ molecules in amorphous In–Ga–Zn oxide (In:Ga:Zn = 1:1:4), from site to site", "method": "Plane-wave PAW DFT in our DFT code, at the one k-point (¼, ¼, ¼) and at the film's own fixed lattice. r²SCAN found the structures, with the middle of a smooth cutoff at 330 eV in the searches and then at 540 eV. HSE06, DD-PBE0 and HISS are single points at those structures, at 510 eV. DD-PBE0 has 1/ε∞ = 0.272 of exact exchange, by the film's calculated ε∞, and HISS is a double range-separated hybrid. An even number of electrons was relaxed without spin, and then tested for a lower magnetic state in r²SCAN, but not in the hybrids. \"HSE06, relaxed\" is no single point, but has each structure converged again in HSE06. At each charge DFT relaxed starting structures about the site. Where a first round of those gave a form of the wanted sort, with an even number of electrons, a learned potential proposed more. The lowest form of that sort was taken, which needn't be the lowest in the cell. Where hops were searched, it then settled, step by step, into any lower minimum that it reaches with its charge kept, either over less than 0.2 eV or, if that minimum is no hop away, by a way no higher than its lowest hop. The film wasn't annealed about it. The two added O stay bonded: as a molecule at 0, a superoxide at −1 and a peroxide at −2. Unlike other even forms, the molecule was relaxed with spin, as a triplet, and has to keep at least 1.4 of its spin of 2 on its own atoms. Two separate added O may lie lower, and so may the charge −4, as two oxide ions. The first starts lay within about 3.5 Å of the chosen O, and were followed wherever they relaxed to. No dispersion correction was added, which would lower a molecule's energy in the film. Its turning and rattling are treated as harmonic vibrations, which is crude in a wide void. A formation energy has the Fermi level at the same method's conduction edge, counts O from ½O₂ at rest, and has Kumagai and Oba's correction for a charge's images. A level (q/q′) is the Fermi level at which those charges' lowest forms tie. Unless they say otherwise, levels are counted from the same method's conduction edge in the perfect cell, with its atoms at rest, so a positive one is in the band. The valence edge is that cell's highest filled level, and a level under it means that the holes would rather be in the band. Two charges' forms may lie at different places, and what is calculated from both then includes the energy of that move. The edges are from a 2×2×2 mesh through Γ. Electrons that spread over more than a quarter of the atoms are the band's, and give no value. Atoms' charges and spins, lengths and harmonic wavenumbers are r²SCAN's, the last with all but the defect's own atoms held. A free energy adds the ideal gases, those atoms' modes and an O₂'s spin states, less the chosen O's three modes for each O of the film that those atoms include or replace, and no other change in the film's vibrations or edges. To see whether the glass itself had relaxed, each of r²SCAN's forms was undone and relaxed, which can miss a gain. A form one hop away wasn't, and may include one. It's the end of a hop that was recorded, and others may end lower. In, Ga and Zn count as bonded to O, F or N within 2.65, 2.35 and 2.5 Å, and to Cl within 0.35 more. Two anions are bonded within 2.1 Å, or 2.3 with Cl. A metal's count of O leaves out an added O₂. Its bond to O is broken or made if it passes that length by 0.15 Å on both sides. Coordinates are in Å from the middle of the defect's anions, or from the O that has most of a lone hole, as are a form's distances to the chosen site and to other forms. The film's change leaves out any atom that is added or taken out, with its bonds.", "film's_making": "The film is modelled by 6 cubic, periodic and stoichiometric cells of 156 atoms, with no surface and no hydrogen of their own. A learned potential cooled each from a melt, at 10 K/ps from 1,900 to 700 K, at no pressure. 2 more of this film's cells were dropped for beginning to crystallise. r²SCAN relaxed the cells to zero pressure, though a cube keeps a shear stress of about 1 GPa, and aged them: it put a vacancy (neutral, and +2) or a proton at each O, or a hydride beside each metal atom, relaxed, undid that and relaxed again, and kept any form that was over 0.04 eV lower with no O–O or metal–metal bond. A wider search can still find lower ones. A sputtered or ALD film isn't made so, and its structure may differ.", "known_errors": "At 30 sites of ten such defects in three compositions, r²SCAN's search was repeated with up to twice the starts and other random shakes. Of their 55 forms, 51 kept their energy within 0.05 eV. The other four differed by 0.3 to 0.5 eV (20 to 35% of r²SCAN's mean gap), two each way, so a search can miss a lower form. In cells four times as large, relaxed again in r²SCAN at the lower cutoff and with no new search, 55 formation energies moved by 0.13 eV, and 39 levels by 0.12 (root mean squares; both about 9% of that gap). Those of charged added O, of two holes and of two trapped electrons moved by up to 0.5. At the same structures, 16 r²SCAN levels differed in VASP by 0.04 eV, and 47 formation energies by 0.08 (root mean squares; 3 and 6% of that gap). From each method's conduction edge, 27 two-electron levels of added O, and of N, F or Cl in an O's place, lay on average 0.60 eV higher in r²SCAN than in the RPA with G₀W₀'s edge, and 0.42 higher in HSE06 (20 and 14% of G₀W₀'s gap). DD-PBE0's and HISS's differed from the RPA's by 2 and 4% of it (root mean squares).", "lab_check": "No energy or level of this defect in an amorphous film was compared with a measurement, so those and their trends with composition are unchecked. We found no sound measured energy of a peroxide of In, Ga or Zn. In crystals, the enthalpies of making Li₂O₂, SrO₂ and BaO₂ from their metals' oxides and O₂ were compared with measured ones, at 298 K and with r²SCAN's harmonic modes. HSE06's were too high by 0.29 eV for each added O (a root mean square; 49% of their size), which misses our bar of 0.2 eV, DD-PBE0's by 49%, HISS's by 41% and r²SCAN's by 27%. HSE06's changes between metals were off by 17% of the measured changes, within our bar of 50%. HSE06's gap of amorphous InGaZnO₄ is 21% under measured ones, and DD-PBE0's and HISS's are 8 to 9% over.", "cell": {"atoms": "In12 Ga12 Zn48 O84", "side_Å": 12.52, "film's_density_g/cm³": 5.7}, "site": "cell 4, site 113, an O that was chosen beside its cell's widest void, though its defect then led to a lower form of the cell", "cell's_gap_eV": {"r²SCAN": 1.26, "HSE06": 2.42, "DD-PBE0": 3.32, "HISS": 3.31, "HSE06, relaxed": 2.46}, "calculated_static_permittivity_in_the_correction": 12.2, "charges": [{"charge": "0", "starting_structures": "37", "it_is": "a triplet O₂ molecule", "bonds": ["O–O at 1.221 Å"], "its_anions": [{"atom": "O", "its_metals_(and_how_many_O_each_has)": "none", "Bader_charge_e": -0.13, "spin": 0.82}, {"atom": "O", "its_metals_(and_how_many_O_each_has)": "Zn at 2.30 Å (4 O)", "Bader_charge_e": -0.07, "spin": 0.9}], "from_the_chosen_site_Å": 2.86, "film's_change": {"furthest_move": "Zn by 0.83 Å", "move_over_0.5_Å": "1 Zn and 2 In", "bonds_broken": "2 In–O and 1 Zn–O", "bonds_made": "2 In–O and 2 Zn–O"}, "its_own_atoms'_wavenumbers_cm⁻¹": [1461, 257, 218, 168, 154, 98], "formation_energy_eV": {"r²SCAN": 0.79, "HSE06": 1.24, "DD-PBE0": 1.21, "HISS": 1.03, "HSE06, relaxed": 1.2}, "to_add_for_a_free_energy_eV": {"against": "0.2 bar of O₂", "100 °C": 0.65}}, {"charge": "−1", "starting_structures": "14, of which 1 shared their charge with a band, or had another spin on the molecule", "it_is": "a superoxide ion", "bonds": ["O–O at 1.330 Å"], "its_anions": [{"atom": "O", "its_metals_(and_how_many_O_each_has)": "Ga at 2.16 Å (4 O), Zn at 2.25 Å (4 O)", "Bader_charge_e": -0.47, "spin": 0.39}, {"atom": "O", "its_metals_(and_how_many_O_each_has)": "Zn at 2.29 Å (4 O), In at 2.38 Å (4 O)", "Bader_charge_e": -0.36, "spin": 0.49}], "from_the_chosen_site_Å": 2.86, "film's_change": {"furthest_move": "In by 0.67 Å", "move_over_0.5_Å": "2 In and 2 O", "bonds_broken": "2 In–O", "bonds_made": "2 In–O"}, "atoms_within_3.5_Å_xyz": "O 0.58 -0.20 0.26; O -0.58 0.20 -0.26; Zn 1.55 1.82 0.51; Zn -2.12 -0.16 1.40; Ga 0.74 -0.63 2.36; In 0.17 1.05 -2.35; O 2.03 1.36 -1.42; O -0.07 2.83 -0.01; O -0.83 0.13 2.79; O -2.17 -1.89 0.40; O 0.49 -2.39 1.61; O 0.16 -1.00 -2.74; O 2.08 0.73 2.09; Zn 2.01 -2.72 0.38; O -1.89 1.29 -2.53; Zn 3.17 -0.25 -1.46", "its_own_atoms'_wavenumbers_cm⁻¹": [1156, 391, 288, 241, 227, 159], "highest_filled_Kohn–Sham_level,_where_it's_over_the_valence_edge_and_lies_at_the_defect,_from_the_conduction_edge_eV": {"r²SCAN": -0.79, "HSE06": -2.04, "DD-PBE0": -2.97, "HSE06, relaxed": -1.86}, "formation_energy_eV": {"r²SCAN": 0.31, "HSE06": 0.51, "DD-PBE0": 0.1, "HISS": -0.01, "HSE06, relaxed": 0.47}, "of_which_the_images'_correction_in_r²SCAN_eV": 0.09, "to_add_for_a_free_energy_eV": {"against": "0.2 bar of O₂", "100 °C": 0.71}}, {"charge": "−2", "starting_structures": "49", "it_is": "a peroxide ion", "bonds": ["O–O at 1.480 Å"], "its_anions": [{"atom": "O", "its_metals_(and_how_many_O_each_has)": "Ga at 1.98 Å (4 O), In at 2.17 Å (5 O)", "Bader_charge_e": -0.74}, {"atom": "O", "its_metals_(and_how_many_O_each_has)": "Zn at 1.98 Å (3 O), Zn at 2.06 Å (4 O)", "Bader_charge_e": -0.69}], "from_the_chosen_site_Å": 3.26, "film's_change": {"furthest_move": "O by 2.79 Å", "move_over_0.5_Å": "2 O, 2 Zn and 2 In", "bonds_broken": "4 In–O and 2 Zn–O", "bonds_made": "3 In–O, 1 Ga–O and 2 Zn–O"}, "its_own_atoms'_wavenumbers_cm⁻¹": [865, 498, 469, 342, 254, 213], "formation_energy_eV": {"r²SCAN": 0.12, "HSE06": 0.08, "DD-PBE0": -0.73, "HISS": -0.9, "HSE06, relaxed": 0.0}, "of_which_the_images'_correction_in_r²SCAN_eV": 0.39, "to_add_for_a_free_energy_eV": {"against": "0.2 bar of O₂"}}], "between_the_charges'_forms_in_r²SCAN_Å": {"0 and −1": 0.8, "0 and −2": 2.8, "−1 and −2": 3.1}, "levels_from_the_conduction_edge_eV": {"(0/−2)": {"r²SCAN": -0.33, "HSE06": -0.58, "DD-PBE0": -0.97, "HISS": -0.97, "HSE06, relaxed": -0.6}, "(0/−1)": {"r²SCAN": -0.48, "HSE06": -0.73, "DD-PBE0": -1.11, "HISS": -1.03, "HSE06, relaxed": -0.73}, "(−1/−2)": {"r²SCAN": -0.19, "HSE06": -0.43, "DD-PBE0": -0.83, "HISS": -0.9, "HSE06, relaxed": -0.47}}, "correlation_energy_U,_the_second_electron's_level_less_the_first's_eV": {"r²SCAN": 0.29, "HSE06": 0.3, "DD-PBE0": 0.28, "HISS": 0.14, "HSE06, relaxed": 0.26}, "stablest_of_these_charges_at_the_conduction_edge,_before_any_hop": {"r²SCAN": "−2", "HSE06": "−2", "DD-PBE0": "−2", "HISS": "−2", "HSE06, relaxed": "−2"}, "those_methods_agree_on_it": true, "repeats": [{"method": "r²SCAN in VASP 6.6.1, with its usual PAW potentials (In_d, Ga_d, Zn and O), at 600 eV and at the same k-point and structures. Where a filled level lies within 0.5 eV of the conduction edge, the lower of a singlet and a triplet is taken. A charged cell's PBEsol start warns of BRMIX, as it begins from neutral atoms. The gases, the alignment, the gap and the edge are VASP's own, the last two from a run at Γ alone.", "cell's_gap_eV": 1.22, "formation_energy_by_charge_eV": {"−2": 0.0}}], "notes": ["Adding this defect and undoing it lowered the cell by 1.27 eV in r²SCAN, so the search began again from the lower cell, in which the chosen O may have moved, and all values are counted from that.", "At charge 0, the film doesn't go back once the defect is undone, but in r²SCAN stays 0.12 eV over where it began.", "At charge −2, the film doesn't go back once the defect is undone, but in r²SCAN stays 0.12 eV over where it began."], "note_on_the_runs": "A run of rough relaxations has up to four, with the time of all and the steps of the longest.", "run_times": ["rough r²SCAN relaxations of a search, in our DFT code, 34 runs (158 atoms): 145 to 3,335 s each on 8 vCPUs (AMD EPYC, AMD EPYC 9755, Intel Xeon).", "rough r²SCAN relaxations of a search, in our DFT code, 78 runs (156 to 158 atoms): 46 to 1,846 s each on 4 vCPUs (AMD EPYC, Intel Xeon).", "relaxations with a learned potential, and not DFT, 8 runs (158 atoms): 5 to 8 s each on one shared H100.", "r²SCAN relaxation and single point, in our DFT code, 7 runs (156 to 158 atoms): 150 to 328 s each on 8 vCPUs (AMD EPYC, AMD EPYC 9755).", "r²SCAN relaxation and single point, in our DFT code (158 atoms): 545 s on 16 vCPUs (AMD EPYC).", "single points in HSE06, DD-PBE0, HISS, with the search for lower states, in our DFT code, 4 runs (156 to 158 atoms): 38 to 200 s each on one H100.", "HSE06 relaxation and single point, in our DFT code, 4 runs (156 to 158 atoms): 21 to 89 s each on one H100.", "r²SCAN force constants by finite differences, in our DFT code, 4 runs (156 to 158 atoms): 291 to 1,406 s each on 8 vCPUs (AMD EPYC, AMD EPYC 9755).", "the molecule O₂ in each method, in our DFT code (2 atoms): 50 s on one H200.", "rough r²SCAN relaxations of a search, in our DFT code (156 atoms): 9 s on one H200.", "single points in r²SCAN, HSE06, DD-PBE0, HISS, with the search for lower states, in our DFT code (156 atoms): 119 s on one H100.", "single points in HSE06, with the search for lower states, in our DFT code (156 atoms): 36 s on one H100.", "r²SCAN relaxation and single point, in our DFT code (156 atoms): 16 s on one H200."]}